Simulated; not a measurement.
{"formula": "YAu4Al2", "space_group": "Pnma", "property": "Bader charges", "method": {"name": "r²SCAN, with Bader's analysis of the density", "program": "our DFT code", "known_error": "In our tests on over 100 crystals, our DFT code's and VASP's mean charges of an element differed by 0.01 e in the median, and by about 0.3 e at most, in perchlorates, where our DFT code's match a calculation with all the electrons."}, "notes": ["Sites are numbered by element in the order of the structure's list, and are given only where an element's atoms differ by 0.05 e or more.", "A Bader charge is not an oxidation state: in a salt it's usually smaller, and in an alloy it also counts how the atoms share the space.", "Our own script averages the atoms' charges, and gives any maximum of the density on a bond between two like atoms of a non-metal or metalloid to those atoms.", "Electrons between the atoms, as in an electride, count as an atom's unless the density has a maximum there.", "The values leave out spin–orbit coupling."], "structure": {"cell": {"a": 17.098, "b": 4.461, "c": 6.89}, "sites": [["Y", "4c", 0.1428, 0.25, 0.0257], ["Au", "4c", 0.068, 0.25, 0.4649], ["Au", "4c", 0.3051, 0.25, 0.2476], ["Au", "4c", 0.3147, 0.25, 0.8288], ["Au", "4c", 0.4651, 0.25, 0.3768], ["Al", "4c", 0.2145, 0.25, 0.5431], ["Al", "4c", 0.4653, 0.25, 0.759]], "relaxed_in": "r²SCAN", "starting_structure": "a calculated one from the Alexandria database"}, "values": {"mean_charges_e": {"Y": 1.81, "Au": -1.37, "Al": 1.82}, "charges_of_unlike_sites_e": {"Au1": -1.22, "Au2": -1.44, "Au3": -1.52, "Au4": -1.29, "Al1": 1.85, "Al2": 1.8}, "mean_basin_volumes_Å3": {"Y": 14.8, "Au": 25.6, "Al": 7.2}}, "ground_state": {"method": "r²SCAN", "program": "our DFT code", "energy_above_hull_meV_per_atom": 41, "magnetic_order": "none"}, "run_times": {"this_property": ["Our DFT code, r²SCAN single point with Bader charges (28 atoms, 160 k-points): 55 s on 16 vCPUs (Intel Xeon)."]}}